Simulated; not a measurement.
{"formula": "InAl", "space_group": "P2_1/m", "property": "orbital make-up of the electronic states", "method": {"name": "r²SCAN, with Löwdin's projections of the states", "program": "our DFT code", "known_error": "In our tests on 61 crystals, our DFT code and VASP agreed within 0.05 eV on a centre and 1 point on a share nine times in ten, but another choice of orbitals often changes a share by 10 to 60% of itself, and typically moves a centre by 0.1 eV, or by 0.3 for an early metal's d and 0.7 for a metal's p."}, "notes": ["Our DFT code projects the states on free atoms' orbitals, made orthogonal by Löwdin's method, and our own script averages over energy, so counts and shares are approximate.", "A shell's centre is the mean energy of the middle 80% of its filled states, over all its element's atoms, and its marks are the means around their 10% and 90% points. Its count includes its share of the bonds, so a formally empty shell has one too.", "Energies are from the Fermi level, and states are counted down to −17 eV. A shell may have gaps between its marks, so its centre is a mean and needn't be a level. Weight in a distant band can pull a mark far out, and the centre too.", "Densities of states are of both spins, and are converged to about 5%, except beside narrow peaks and in dips. Those at the Fermi level are averaged over about 0.1 eV, so beside a steep edge they take in its tail.", "The rest of the states lies in shells that aren't named, such as most elements' outer s, or in no orbital, as between the atoms.", "These states are calculated without spin–orbit coupling, which would split In 5p."], "structure": {"cell": {"a": 3.033, "b": 3.069, "c": 9.219, "beta": 98.64}, "sites": [["In", "2e", 0.0816, 0.25, 0.1556], ["Al", "2e", 0.2964, 0.25, 0.5988]], "relaxed_in": "r²SCAN", "starting_structure": "a calculated one from the Alexandria database"}, "values": {"filled_shells": {"In 5s": {"electrons_per_atom": 1.2, "centre_eV": -4.91, "lower_mark_eV": -9.1, "upper_mark_eV": -1.0}, "In 5p": {"electrons_per_atom": 1.8, "centre_eV": -3.77, "lower_mark_eV": -8.3, "upper_mark_eV": -0.6}, "Al 3p": {"electrons_per_atom": 1.9, "centre_eV": -4.32, "lower_mark_eV": -8.6, "upper_mark_eV": -0.8}}, "states_at_the_fermi_level_per_eV_per_atom": 0.4, "mean_states_per_eV_per_atom_in_ranges_from_the_fermi_level": {"−1.5 to 0 eV": 0.4, "−0.3 to 0 eV": 0.4, "0 to 0.3 eV": 0.41, "0 to 1.5 eV": 0.43}, "shares_at_the_fermi_level_percent": {"In 5p": 38, "Al 3p": 28, "In 5s": 13, "the rest": 21}, "states_at_the_fermi_level_per_eV_per_atom_of_its_element": {"In 5s": 0.1, "In 5p": 0.3, "Al 3p": 0.23}}, "ground_state": {"method": "r²SCAN", "program": "our DFT code", "energy_above_hull_meV_per_atom": 114, "magnetic_order": "none"}, "notes_on_the_results": {"notes": ["Within 1.5 eV of the Fermi level the density of states, per eV and atom and averaged over about 0.1 eV, is highest (0.46) at +0.80 eV. Within 1.5 eV of the Fermi level it is lowest (0.36) at the lower end of that range."]}, "run_times": {"this_property": ["Our DFT code, r²SCAN single point with density of states (4 atoms, 576 k-points, 3,696-point k-mesh for the density of states): 20 s on 16 vCPUs (Intel Xeon)."]}}